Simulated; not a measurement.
{"step": "CH2CCHC(CH2)OH* → CH2CCHC(CH2)O* + H*", "face": "ScSi(010)", "about": "Part of a network of reactions for the thermal atomic layer deposition of ScSi on itself. The slab was cut from the crystal at rev-vdW-DF2's lattice (a = 3.975, b = 9.870, c = 3.658 Å), and is 7.6 Å thick, with its lowest 50% of atoms held and Sc and Si outermost. In rev-vdW-DF2 it had the lowest surface energy of 26 endings of 9 low-index faces that aren't polar, each in its smallest cell, at chemical potentials midway between those of the film's equilibria with its two neighbouring solids. In rev-vdW-DF2's tests of this slab with Cl, CO and an adatom, a finer k-mesh than the energies' moved an energy of adsorption by up to 0.01 eV (0.6%), a wider cell (where the site was the same) by 0.007 eV (0.3%), and more held layers by 0.02 eV (1.1%), where the percentages are of those energies' mean size. Its low work function can bring the program's warning of density in the vacuum, but 7.5 Å more vacuum moved the energies of HN(CH₃)₂, CH₃ and Br by at most 0.001 eV (0.1% of their binding).", "method": "Plane-wave PAW DFT in our DFT code. rev-vdW-DF2 made the structures and vibrations, from starts that learned potentials proposed, and r²SCAN+rVV10, optB88-vdW and RPBE are single points on those structures. optB88-vdW is close kin to rev-vdW-DF2, so their agreement shows little, and RPBE has no dispersion, so it binds large fragments too weakly. A star marks what is adsorbed. Each fragment is alone in its cell on a clean face, where a film that grows is crowded and rough. Energies are electronic, with no zero-point energy unless they say so. The slab is Sc32Si32, with its lowest 32 atoms held, in a cell of 1.16 nm² by 25 Å, with a dipole correction. Its k-mesh is 2×2 shifted for structures and 3×3 for energies, which are extrapolated from a Gaussian smearing of 0.2 eV. Each energy had a search for lower electronic states. rev-vdW-DF2's also tested for a magnet, and the other methods have spin only where it found one. Wavenumbers are with the slab held still, so by the reduced mass the stretch of a bond to one of its atoms is too low, by up to about half where that atom is much the lighter. Reactants and products are each at their lowest found, and apart, from runs that aren't among those timed here. Free molecules and solids were relaxed in rev-vdW-DF2 too, in cells and meshes of their own, and each method has one cutoff for them and the slab. Atoms count as bonded within 1.22 times the sum of their covalent radii plus 0.1 Å, and hollows of different stacking aren't told apart.", "search": "The learned potential PET-MAD began 18 scans and 40 guesses with the bonds half made, and refined the lowest, which it also tried at 24 other places. Another learned potential climbed from 32 copies of the lowest tops. DFT tried 4 of the lowest paths, and a lower one may exist. Moves between sites and conformers are taken to be faster than the step. One calculator jumped between all these structures, which is the likely cause of any warning on its trajectory's energy.", "known_errors": ["Against 15 barriers of small molecules on Ru, Rh, Ir and NiAl, derived from measurements (three are those of functionals that match molecular beams, one of them RPBE), the mean absolute error was 0.41 eV (46% of the mean size) in rev-vdW-DF2, 0.50 (55%) in r²SCAN+rVV10, 0.35 (39%) in optB88-vdW and 0.16 (18%) in RPBE. On average rev-vdW-DF2 put the 7 from the gas 0.56 eV (77%) too low, the 5 splittings on the surface 0.29 eV (31%) too low and the 3 recombinations 0.28 eV (22%) too high. In rev-vdW-DF2, 29 differences between them of over 0.2 eV (0.87 on average) were 58% off, and 86% had the right sign. So rev-vdW-DF2 missed our pass mark (0.2 eV and 25%, with differences under 50% off and 85% right in sign). RPBE met it. Trends between faces are barely tested. No measured case had a halogen, a precursor or a large ligand, or was on Mo or a silicide.", "A random 162 steps were searched again on PET-MAD alone, about three times as hard and from another seed. In rev-vdW-DF2 its top was over 0.1 eV lower (about 14% of a typical barrier) in 24, and that much higher in 11. Only 10 of the lower ones were converged saddles that lead to the products, and those were at most 0.5 eV lower.", "As a test of the program alone, VASP made r²SCAN+rVV10 single points on the same structures for 1099 steps of smaller fragments without spin. Its barriers differed from our DFT code's by a mean 0.004 eV (0.6% of their mean size), and by at most 0.03."], "outcome": "The top is a saddle that was converged on DFT's forces, with a negative curvature along its mode. DFT relaxations from its two sides gave the structures before and after it. Those could stop at 0.05 eV/Å, so either may be a shelf and no true minimum.", "top_above_the_reactants_eV": {"rev-vdW-DF2": 0.42, "r²SCAN+rVV10": 0.46, "optB88-vdW": 0.44, "RPBE": 0.51, "range": "0.09 eV, 20% of their mean size (0.04 eV without RPBE)"}, "top_above_the_free_molecule_eV": {"rev-vdW-DF2": -2.55, "r²SCAN+rVV10": -2.75, "optB88-vdW": -2.66, "RPBE": -1.19, "range": "1.56 eV, 68% of their mean size (0.20 eV without RPBE)", "signs": "agree"}, "reaction_energy_eV": {"rev-vdW-DF2": -1.14, "r²SCAN+rVV10": -1.16, "optB88-vdW": -1.23, "RPBE": -1.09, "range": "0.14 eV, 12% of their mean size (0.09 eV without RPBE)", "signs": "agree"}, "rates": {"about": "By transition-state theory, at kT/h over the highest in free energy of the top and the two sides, with no tunnelling, diffusion or count of equivalent paths. Where two fragments meet, a constant is per site, and is to be multiplied by both coverages. The adsorbate's atoms vibrate harmonically on a rigid slab, with imaginary modes and those under 50 cm⁻¹ raised to that, which understates the entropy of what is loosely bound.", "°C": [200, 300, 400], "forward": {"rev-vdW-DF2_zero_point_change_to_the_top_eV": -0.16, "rev-vdW-DF2_prefactor_over_the_top_at_300_°C_per_s": "5.0e+12", "log10_rate_constant_per_s": {"rev-vdW-DF2": [9.9, 10.5, 10.8], "r²SCAN+rVV10": [9.5, 10.1, 10.5], "optB88-vdW": [9.6, 10.2, 10.6], "RPBE": [9.0, 9.7, 10.1], "range": [0.9, 0.8, 0.7], "range_without_RPBE": [0.4, 0.4, 0.3]}}, "backward": {"rev-vdW-DF2_zero_point_change_to_the_top_eV": 0.0, "rev-vdW-DF2_prefactor_over_the_top_at_300_°C_per_s": "1.3e+13", "log10_rate_constant_per_s": {"rev-vdW-DF2": [-3.5, -0.6, 1.5], "r²SCAN+rVV10": [-4.1, -1.1, 1.1], "optB88-vdW": [-4.7, -1.6, 0.6], "RPBE": [-3.9, -0.9, 1.2], "range": [1.2, 1.0, 0.9], "range_without_RPBE": [1.2, 1.0, 0.9]}}, "from_the_gas": {"about": "Of an ideal gas that is trapped at every collision, and then either leaves or takes this step, on 15 sites a nm².", "collisions_per_site_and_s_at_10_Pa": [8900.0, 8100.0, 7500.0], "log10_chance_per_collision": {"rev-vdW-DF2": [0.0, 0.0, 0.0], "r²SCAN+rVV10": [0.0, 0.0, 0.0], "optB88-vdW": [0.0, 0.0, 0.0], "RPBE": [0.0, 0.0, 0.0], "range": [0.0, 0.0, 0.0], "range_without_RPBE": [0.0, 0.0, 0.0]}}}, "in_rev-vdW-DF2": {"apart": {"CH2CCHC(CH2)OH*": "C to 1 Sc (×3); C to 2 Sc; O to 1 Sc", "CH2CCHC(CH2)O*": "C to 1 Sc (×3); C to 2 Sc (×2); O to 1 Sc", "H*": "H to 2 Sc"}, "along_the_path": {"before": {"eV_against_the_top_on_the_structures_mesh": -0.42, "parting_O11–H12_Å": 0.99, "bonded": "C to 1 Sc (×3); C to 2 Sc; O to 1 Sc"}, "top": {"eV_against_the_top_on_the_structures_mesh": 0.0, "parting_O11–H12_Å": 1.26, "bonded": "C to 1 Sc (×4); C to 2 Sc; O to 1 Sc; H to 1 Sc"}, "after": {"eV_against_the_top_on_the_structures_mesh": -0.98, "parting_O11–H12_Å": 2.36, "bonded": "C to 1 Sc (×3); C to 2 Sc (×2); O to 1 Sc; H to 2 Sc and 1 Si"}}, "at_the_top": {"bonds_to_the_slab_Å": {"C1–Sc(s)": [2.51], "C4–Sc(s)": [2.28, 2.77], "C5–Sc(s)": [2.74], "C7–Sc(s)": [2.68], "C8–Sc(s)": [2.38], "O11–Sc(s)": [2.21], "H12–Sc(s)": [2.08]}, "own_bonds_Å": {"C1–C4": 1.36, "C4–C5": 1.46, "C5–C7": 1.42, "C7–C8": 1.42, "C7–O11": 1.37}, "bader_charge_e": -1.67, "bader_charges_e": {"C1": -0.23, "C4": -0.4, "C5": -0.19, "C7": 0.45, "C8": -0.3, "O11": -1.11}, "work_function_eV": {"clean": 2.93, "with_it": 3.53}, "d_band_centre_of_the_bonded_atoms_when_clean_eV": 1.38, "largest_move_of_a_slab_atom_Å": 0.25, "wavenumbers_cm-1": "1211i 80 108 151 182 198 237 269 298 354 401 473 537 603 627 668 707 739 827 870 885 928 1013 1062 1228 1290 1339 1361 1387 1457 1492 2861 2996 3004 3005 3109", "structure_Å": "C1 0.00 0.00 2.49; H2 -1.01 0.41 2.29; H3 0.04 -0.76 3.28; C4 1.10 0.60 1.94; C5 2.48 0.24 2.23; H6 3.15 1.06 2.51; C7 3.05 -1.05 2.31; C8 4.44 -1.29 2.48; H9 4.75 -2.31 2.73; H10 5.00 -0.50 3.00; O11 2.25 -2.11 1.96; H12 1.57 -1.59 1.03; Sc(s) -0.61 -0.63 0.14; Sc(s) 1.74 1.88 0.17; Sc(s) 4.66 -0.68 0.19; Sc(s) 2.24 -3.34 0.12"}}, "notes": ["No barrier was sought between the gas and its adsorbed state."], "run_times": ["a search for a fragment's poses with the learned potential PET-MAD (76 atoms): 501 s on 16 vCPUs (Intel Xeon).", "a search for a step's saddles with the learned potential PET-MAD (76 atoms): 536 s on 16 vCPUs (Intel Xeon).", "rev-vdW-DF2 search for a saddle and its ends in our DFT code, with the learned potential PET-MAD choosing the steps, 2 runs (76 atoms): 493 to 1,690 s each on 16 vCPUs (Intel Xeon).", "rev-vdW-DF2 relaxation of a slab in our DFT code (64 atoms): 66 s on 16 vCPUs (Intel Xeon).", "rev-vdW-DF2 single point on a slab in our DFT code, with a search for lower electronic states, 3 runs (64 to 76 atoms): 26 to 242 s each on 16 vCPUs (AMD EPYC, Intel Xeon).", "r²SCAN+rVV10 single point on a slab in our DFT code, with a search for lower electronic states, 2 runs (64 to 76 atoms): 99 to 219 s each on 16 vCPUs (AMD EPYC, Intel Xeon).", "optB88-vdW single point on a slab in our DFT code, with a search for lower electronic states, 2 runs (64 to 76 atoms): 34 to 88 s each on 16 vCPUs (AMD EPYC, Intel Xeon).", "RPBE single point on a slab in our DFT code, with a search for lower electronic states, 2 runs (64 to 76 atoms): 48 to 169 s each on 16 vCPUs (Intel Xeon).", "searches for saddles and their ends with a learned potential, and not DFT (76 atoms): 19 s on one shared H100.", "rev-vdW-DF2 force constants of an adsorbate by finite differences in our DFT code, 2 runs (76 atoms): 499 to 561 s each on 16 vCPUs (AMD EPYC)."]}